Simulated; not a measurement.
{"formula": "CsBa2I5", "space_group": "Immm", "property": "orbital make-up of the electronic states", "method": {"name": "r²SCAN+rVV10, with Löwdin's projections of the states", "program": "our DFT code", "known_error": "In our tests on 61 crystals, our DFT code and VASP agreed within 0.05 eV on a centre and 1 point on a share nine times in ten, but another choice of orbitals often changes a share by 10 to 60% of itself, and typically moves a centre by 0.1 eV, or by 0.3 for an early metal's d and 0.7 for a metal's p."}, "notes": ["Our DFT code projects the states on free atoms' orbitals, made orthogonal by Löwdin's method, and our own script averages over energy, so counts and shares are approximate.", "A shell's centre is the mean energy of the middle 80% of its filled states, over all its element's atoms, and its marks are the means around their 10% and 90% points. Its count includes its share of the bonds, so a formally empty shell has one too.", "Energies are from the valence-band top, and states are counted down to −17 eV. A shell may have gaps between its marks, so its centre is a mean and needn't be a level. Weight in a distant band can pull a mark far out, and the centre too.", "The shares of the highest filled and the lowest empty state are means over any states that are degenerate with them. Those within 0.3 eV can differ, since a flatter band nearby can outweigh that state.", "The rest of the states lies in shells that aren't named, such as most elements' outer s, or in no orbital, as between the atoms. Most metals' empty p shells aren't projected on, so their neighbours' counts and shares take in part of that weight.", "The empty d shell of Ba is projected on for the shares, and not for the counts.", "The empty d shell of Cs isn't projected on, so the other atoms' shares take in part of that weight.", "The d shell of Ba is wide enough to take in part of the neighbours' states, so its weight in the filled states can be too high.", "These states are calculated without spin–orbit coupling, which would split Ba 5p, Cs 5p and I 5p.", "The remaining notes are on the crystal's structure and ground state.", "The gap of a halide in r²SCAN+rVV10 is typically 25 to 35% too narrow, by our tests.", "With spin–orbit coupling a gap in r²SCAN+rVV10 is usually too narrow, so it needn't be nearer the real one than the gap without."], "structure": {"cell": {"a": 5.069, "b": 8.605, "c": 17.673}, "sites": [["Cs", "2a", 0, 0, 0], ["Ba", "4j", 0.5, 0, 0.3113], ["I", "2d", 0.5, 0, 0.5], ["I", "8l", 0, 0.2668, 0.3516]], "relaxed_in": "r²SCAN+rVV10", "starting_structure": "a calculated one from the Alexandria database"}, "values": {"filled_shells": {"Cs 5p": {"electrons_per_atom": 6.0, "centre_eV": -7.87, "lower_mark_eV": -7.9, "upper_mark_eV": -7.8}, "Ba 5p": {"electrons_per_atom": 6.0, "centre_eV": -12.37, "lower_mark_eV": -12.7, "upper_mark_eV": -11.3}, "I 5p": {"electrons_per_atom": 5.7, "centre_eV": -1.37, "lower_mark_eV": -2.2, "upper_mark_eV": -0.3}}, "shares_within_0.3_eV_of_the_valence_band_top_percent": {"I 5p": 96, "Ba 5d": 3, "the rest": 1}, "shares_within_0.3_eV_of_the_conduction_band_bottom_percent": {"Ba 5d": 73, "I 5p": 6, "the rest": 21}, "shares_of_the_highest_filled_state_percent": {"I 5p": 98, "Ba 5d": 1, "the rest": 1}, "shares_of_the_lowest_empty_state_percent": {"Ba 5d": 70, "I 5p": 5, "the rest": 25}}, "ground_state": {"method": "r²SCAN+rVV10", "program": "our DFT code", "energy_above_hull_meV_per_atom": 57, "magnetic_order": "none"}, "notes_on_the_results": {"notes": ["The highest energy at which Cs 5p holds most of the states is −7.76 eV, and the next band begins 5.15 eV above that. The highest energy at which Ba 5p holds most of the states is −12.26 eV, and the next band begins 0.40 eV above that.", "The remaining notes are on the crystal's structure and ground state.", "The crystal lies 57 meV per atom above another structure of this formula, one built by analogy with a form of CsSr₂I₅, in space group P2_1/c."]}, "run_times": {"this_property": ["Our DFT code, r²SCAN+rVV10 single point with density of states, 2 runs (8 atoms, 5×5×5 k-mesh, 12×12×12 k-mesh for the density of states): 30 to 64 s each on 16 vCPUs.", "Of these, the runs added for the analysis of the shells (methods run: r²SCAN+rVV10) used 8.0 vCPU-minutes.", "Of these, the runs added for the analysis of the band edges (methods run: r²SCAN+rVV10) used 17 vCPU-minutes.", "A calculation may also rest on runs that weren't added for it."]}}